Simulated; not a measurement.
{"formula": "C4H6N4O", "space_group": "P2_1/c", "property": "electric field gradients and quadrupole couplings", "method": {"name": "r²SCAN+rVV10", "program": "dft", "known_error": "In our tests on 74 crystals, 83 quadrupole couplings of various elements lay typically 10% from the measured ones, and within 25% four times in five, though small ones can be far off."}, "notes": ["The gradients are for atoms at rest. Vzz is the tensor's principal value of largest size. A coupling is the size of eQVzz/h, for the isotope's tabulated quadrupole moment Q (Stone, IAEA, INDC(NDS)-0833, 2021). A site's number counts its element's sites in the structure's order.", "Our tests had no ²H, and no ¹⁴N in a molecule. Where water or a CH₃, NH₃ or NH₄ group turns, a measured coupling is an average, and can be far smaller.", "The remaining notes are on the crystal's structure and ground state.", "In a crystal of molecules, the gap in r²SCAN+rVV10 was typically 35 to 45% narrower than by G₀W₀ in our tests."], "caution": "Some of these results are doubtful; see the notes after them.", "values": {"sites": {"C1": {"Vzz_1e21_V_per_m2": -3.64, "asymmetry": 0.32}, "C2": {"Vzz_1e21_V_per_m2": -3.86, "asymmetry": 0.04}, "C3": {"Vzz_1e21_V_per_m2": 3.18, "asymmetry": 0.4}, "C4": {"Vzz_1e21_V_per_m2": -3.55, "asymmetry": 0.04}, "H1": {"Vzz_1e21_V_per_m2": 2.75, "asymmetry": 0.01, "isotope": "2H", "quadrupole_coupling_size_MHz": 0.19, "highest_NQR_line_MHz": 0.143}, "H2": {"Vzz_1e21_V_per_m2": 2.73, "asymmetry": 0.02, "isotope": "2H", "quadrupole_coupling_size_MHz": 0.189, "highest_NQR_line_MHz": 0.142}, "H3": {"Vzz_1e21_V_per_m2": 2.74, "asymmetry": 0.02, "isotope": "2H", "quadrupole_coupling_size_MHz": 0.189, "highest_NQR_line_MHz": 0.143}, "H4": {"Vzz_1e21_V_per_m2": 3.54, "asymmetry": 0.18, "isotope": "2H", "quadrupole_coupling_size_MHz": 0.245, "highest_NQR_line_MHz": 0.195}, "H5": {"Vzz_1e21_V_per_m2": 2.78, "asymmetry": 0.01, "isotope": "2H", "quadrupole_coupling_size_MHz": 0.192, "highest_NQR_line_MHz": 0.144}, "H6": {"Vzz_1e21_V_per_m2": 3.27, "asymmetry": 0.2, "isotope": "2H", "quadrupole_coupling_size_MHz": 0.226, "highest_NQR_line_MHz": 0.181}, "O": {"Vzz_1e21_V_per_m2": 12.1, "asymmetry": 0.91, "isotope": "17O", "quadrupole_coupling_size_MHz": 7.51, "highest_NQR_line_MHz": 2.01}, "N1": {"Vzz_1e21_V_per_m2": 5.78, "asymmetry": 0.96, "Vzz_axis": "at 90° to its shortest bond (to C)", "isotope": "14N", "quadrupole_coupling_size_MHz": 2.86, "highest_NQR_line_MHz": 2.83}, "N2": {"Vzz_1e21_V_per_m2": -0.184, "asymmetry": 0.63, "Vzz_axis": "towards a neighbouring H", "isotope": "14N", "quadrupole_coupling_size_MHz": 0.091, "highest_NQR_line_MHz": 0.083}, "N3": {"Vzz_1e21_V_per_m2": -7.44, "asymmetry": 0.26, "Vzz_axis": "at 87° to the line to its nearest atom, an H", "isotope": "14N", "quadrupole_coupling_size_MHz": 3.68, "highest_NQR_line_MHz": 2.99}, "N4": {"Vzz_1e21_V_per_m2": -6.86, "asymmetry": 0.82, "Vzz_axis": "towards a neighbouring C", "isotope": "14N", "quadrupole_coupling_size_MHz": 3.39, "highest_NQR_line_MHz": 3.24}}}, "structure": {"cell": {"a": 5.002, "b": 13.117, "c": 8.495, "beta": 96.86}, "sites": [["C", "4e", 0.0549, 0.1072, 0.3567], ["C", "4e", 0.1405, 0.148, 0.5048], ["C", "4e", 0.1701, 0.6514, 0.242], ["C", "4e", 0.2056, 0.0297, 0.2967], ["H", "4e", 0.0728, 0.1118, 1.0029], ["H", "4e", 0.2134, 0.1328, 0.8335], ["H", "4e", 0.2384, 0.0184, 0.9198], ["H", "4e", 0.2648, 0.751, 0.0697], ["H", "4e", 0.4127, 0.1157, 0.0078], ["H", "4e", 0.461, 0.7405, 0.7528], ["O", "4e", 0.2291, 0.6233, 0.3854], ["N", "4e", 0.2071, 0.1869, 0.6266], ["N", "4e", 0.2339, 0.0958, 0.9417], ["N", "4e", 0.3149, 0.7233, 0.1804], ["N", "4e", 0.3252, 0.5343, 0.741]], "relaxed_in": "r²SCAN+rVV10", "starting_structure": "a measured one from the Crystallography Open Database"}, "ground_state": {"method": "r²SCAN+rVV10", "program": "dft", "energy_above_hull_meV_per_atom": 158, "magnetic_order": "none"}, "notes_on_the_results": {"notes": ["By Löwdin's projections, N1's p orbital along the axis of Vzz holds 1.10 electrons, and the two across it 1.37 each on average; N3's p orbital along the axis of Vzz holds 1.65 electrons, and the two across it 1.29 each on average; N4's p orbital along the axis of Vzz holds 1.49 electrons, and the two across it 1.16 each on average. These counts move charge from anions to cations, so they compare only between sites with like neighbours, and to about 0.03 electron. In our tests such counts followed large changes of a gradient, but not always those of about 10%.", "Where the asymmetry is near 1, Vzz's sign and axis say little.", "The remaining notes are on the crystal's structure and ground state.", "Another structure of this formula, a measured one (COD 2018079) in space group P2_1/c too, made of separate C₄H₆ON₄ molecules, lies 97 meV per atom below the crystal."]}, "run_times": {"this_property": ["r²SCAN+rVV10 single point with electric field gradients (60 atoms, 72 k-points): 27 s on 16 vCPUs (Intel Xeon).", "r²SCAN+rVV10 single point (60 atoms, 72 k-points): 30 s on 16 vCPUs (Intel Xeon).", "Together these used 15 vCPU-minutes."]}}